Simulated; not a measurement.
{"series": "Films of MgPd5P (space group P4/mmm) with diffuse faces", "what_changes": "the face and the current's direction", "about": "These values are gathered from the members' own records, and the series may have further members that aren't given here. A pair of members is compared in the methods that have both. The methods disagree on it if two put it in opposite orders, each by more than any stated margin, and it's otherwise too close to tell if one is within that margin. Signs are counted likewise. A percentage is null where the mean size is within the margin. Agreement between methods doesn't show that they're right.", "quantities": [{"quantity": "the resistivity at 10 nm and 295 K, in µΩ cm", "methods_and_checks": ["Plane-wave PAW DFT, on perfect crystals, each at its functional's own 0 K lattice. Each film or square line is a flawless single crystal at 295 K, with the bulk's bands, and with walls that are assumed to scatter every electron diffusely. Grain boundaries, liners, surface states and confinement are left out, so the narrowest widths only show that model's limit. It's solved in the relaxation-time approximation, in which each state takes the transport time of the nearest patch of the Fermi surface in the bulk's full Boltzmann solution for scattering by phonons. A mean is over 192 evenly spread orientations, as for long grains in series. This model passed its lab check on elemental metals' films. With diffuse faces the main method differed from 16 measured rises in resistivity of thin single-crystal films, of 6 elemental metals and nearly all from one laboratory, by 39% on average (12 too low), where our limit for passing is 50%, and gave about half of the one magnet's. It differed from 12 less certain values by a factor of 1.5 on average. An earlier study of this model missed a stricter limit on more films. Lines are unchecked. No compound has a firm check. The indices count a conventional cell whose a, b and c are 3.91, 3.91 and 6.91 Å."], "members": [{"member": "(001), with the current along [100]", "r²SCAN": 18.8, "PBEsol": 19.9, "RPBE": 20.4, "r²SCAN with spin–orbit coupling": 19.1}, {"member": "(001), with the current at right angles to [100]", "r²SCAN": 18.8, "PBEsol": 19.9, "RPBE": 20.4, "r²SCAN with spin–orbit coupling": 19.1}, {"member": "(100), with the current along [010]", "r²SCAN": 20.5, "PBEsol": 21.1, "RPBE": 21.9, "r²SCAN with spin–orbit coupling": 20.9}, {"member": "(100), with the current at right angles to [010]", "r²SCAN": 12.2, "PBEsol": 12.8, "RPBE": 13.6, "r²SCAN with spin–orbit coupling": 12.4}, {"member": "(110), with the current along [1-10]", "r²SCAN": 26.8, "PBEsol": 28.4, "RPBE": 28.8, "r²SCAN with spin–orbit coupling": 27.3}, {"member": "(110), with the current at right angles to [1-10]", "r²SCAN": 12.5, "PBEsol": 13.1, "RPBE": 14.0, "r²SCAN with spin–orbit coupling": 12.7}, {"member": "(101), with the current along [010]", "r²SCAN": 21.4, "PBEsol": 22.3, "RPBE": 22.9, "r²SCAN with spin–orbit coupling": 21.7}, {"member": "(101), with the current at right angles to [010]", "r²SCAN": 20.1, "PBEsol": 20.7, "RPBE": 21.8, "r²SCAN with spin–orbit coupling": 20.5}, {"member": "(111), with the current along [1-10]", "r²SCAN": 26.2, "PBEsol": 27.8, "RPBE": 28.2, "r²SCAN with spin–orbit coupling": 26.7}, {"member": "(111), with the current at right angles to [1-10]", "r²SCAN": 17.2, "PBEsol": 17.7, "RPBE": 18.8, "r²SCAN with spin–orbit coupling": 17.5}], "agreement": {"margin": 0.2, "all methods": {"on_each_member's_sign": {"agree": 10, "disagree": 0}, "on_each_pair's_order": {"agree": 43, "disagree": 0, "too_close_to_tell": 2}}, "PBEsol against r²SCAN": {"on_each_member's_sign": {"agree": 10, "disagree": 0}, "on_each_pair's_order": {"agree": 44, "disagree": 0, "too_close_to_tell": 1}, "mean_difference": 0.92, "mean_absolute_difference_as_percent_of_the_mean_size": 4.7, "mean_absolute_difference_in_changes_between_members_as_percent_of_their_mean_size": 8.3}, "RPBE against r²SCAN": {"on_each_member's_sign": {"agree": 10, "disagree": 0}, "on_each_pair's_order": {"agree": 43, "disagree": 0, "too_close_to_tell": 2}, "mean_difference": 1.63, "mean_absolute_difference_as_percent_of_the_mean_size": 8.4, "mean_absolute_difference_in_changes_between_members_as_percent_of_their_mean_size": 4.3}, "r²SCAN with spin–orbit coupling against r²SCAN": {"on_each_member's_sign": {"agree": 10, "disagree": 0}, "on_each_pair's_order": {"agree": 44, "disagree": 0, "too_close_to_tell": 1}, "mean_difference": 0.34, "mean_absolute_difference_as_percent_of_the_mean_size": 1.7, "mean_absolute_difference_in_changes_between_members_as_percent_of_their_mean_size": 2.2}}}]}